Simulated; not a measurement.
{"formula": "La2Pt4GaSn3", "space_group": "P-4m2", "property": "electric field gradients and quadrupole couplings", "method": {"name": "r²SCAN", "program": "dft", "known_error": "In our tests on 74 crystals, 83 quadrupole couplings of various elements lay typically 10% from the measured ones, and within 25% four times in five, though small ones can be far off."}, "notes": ["Spin–orbit coupling is left out, which can move the gradients at and beside Pt and Sn. In our tests it moved some heavy elements' by next to nothing, and Bi's in Bi₂Se₃ by over half."], "caution": "Some of these results are doubtful; see the notes after them.", "structure": {"cell": {"a": 4.561, "c": 10.577}, "sites": [["La", "2g", 0, 0.5, 0.2541], ["Pt", "1a", 0, 0, 0], ["Pt", "1b", 0.5, 0.5, 0], ["Pt", "2g", 0, 0.5, 0.6227], ["Ga", "1c", 0.5, 0.5, 0.5], ["Sn", "1d", 0, 0, 0.5], ["Sn", "2g", 0, 0.5, 0.8695]], "relaxed_in": "r²SCAN", "starting_structure": "a calculated one from the Alexandria database"}, "values": {"sites": null}, "ground_state": {"method": "r²SCAN", "program": "dft", "energy_above_hull_meV_per_atom": 21, "magnetic_order": "none"}, "notes_on_the_results": {"notes": ["The gradients are for atoms at rest. Vzz is the tensor's principal value of largest size, in 10²¹ V/m², and η its asymmetry. A site's number counts its element's sites in the structure's order. None is given as a value, since a gradient at Pt didn't settle.", "The gradient at Pt1 didn't settle, since its Vzz of about −0.81 changes by 0.30 on a coarser mesh of k-points.", "At Pt2, Vzz = −0.73 along c and η = 0. A coarser mesh of k-points changes it by 22%.", "At Pt3, Vzz = −5.70 at right angles to c and η = 0.60.", "By Löwdin's projections, Pt2's d orbitals hold 9.10 electrons, and dxy + dx²−y² − (dxz + dyz)/2 − dz² is +0.01, with z along the axis of Vzz; Pt3's d orbitals hold 9.03 electrons, and dxy + dx²−y² − (dxz + dyz)/2 − dz² is +0.03, with z along the axis of Vzz. These counts move charge from anions to cations, so they compare only between sites with like neighbours, and to about 0.03 electron. A positive imbalance makes Vzz more positive, but uneven p orbitals, which aren't counted, often outweigh it.", "Vzz at other sites: La +3.25, Ga −3.10, Sn1 −7.09, Sn2 −1.74.", "At another element's site that isn't called unsure, a coarser mesh of k-points may change the gradient by up to a quarter, or by 0.04 × 10²¹ V/m² where it is small."]}, "run_times": {"this_property": ["r²SCAN single point with electric field gradients (10 atoms, 1,800 k-points, 800 eV cutoff): 2.2 min on 16 vCPUs (AMD EPYC).", "r²SCAN single point with electric field gradients (10 atoms, 800 k-points, 800 eV cutoff): 4.4 min on 4 vCPUs (AMD EPYC).", "r²SCAN single point (10 atoms, 384 k-points): 42 s on 4 vCPUs (AMD EPYC).", "Together these used 55 vCPU-minutes."]}}